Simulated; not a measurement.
{"formula": "Sr3GdRhO6", "space_group": "R-3c", "property": "infrared spectrum", "method": {"name": "r²SCAN, from the harmonic vibrations at Γ and the Born charges, with those charges from Berry phases, and with the electronic permittivity in HSE06", "program": "dft", "known_error": "In our tests of r²SCAN on 200 measured infrared and Raman lines of 41 crystals, half of the frequencies were within 1.6% and nine in ten within 7%, soft ones worst, but no intensity was compared with a measurement; none of those tests was on a magnet."}, "notes": ["In our tests HSE06's electronic permittivity was 5% below the measured one in MnO, and 7 to 25% below PBEsol+U's in four oxides.", "By symmetry, the optical modes are 4A1g + 10Eg, seen in Raman spectra alone; 6A2u + 11Eu, seen in infrared spectra alone; and 5A1u + 6A2g, seen in neither.", "Only a few kinds of bond are examined in naming a mode's motion, so it may also stretch others.", "The lines are at their harmonic, transverse frequencies. Stability away from Γ wasn't calculated. Intensities are areas, averaged over directions and for a mole of the formula as it's written. A relative one has the largest as 100, and is null where symmetry forbids the line. Brackets give the direction of the field that is absorbed. Only the main shares of the kinetic energy are given.", "The remaining notes are on the crystal's structure and ground state.", "The gap in r²SCAN is typically 20 to 30% too narrow, by our tests.", "r²SCAN can choose the wrong magnetic order, or give one to a crystal that really has none."], "caution": "Some of these results are doubtful; see the notes after them.", "structure": {"cell": {"a": 9.793, "c": 11.413}, "sites": [["Sr", "18e", 0.3697, 0, 0.25], ["Gd", "6a", 0, 0, 0.25], ["Rh", "6b", 0, 0, 0], ["O", "36f", 0.0231, 0.1805, 0.3896]], "relaxed_in": "r²SCAN", "starting_structure": "a calculated one from the Materials Project"}, "values": {"infrared_active_lines": 17, "strongest_line_cm-1": 473, "its_intensity_km_per_mol": 1591, "total_intensity_km_per_mol": 6595, "highest_polar_longitudinal_frequency_cm-1": 595, "lines": [{"frequency_cm-1": 91, "symmetry": "Eg", "relative_intensity": null, "raman_active": true, "kinetic_energy": "Gd 66%, Sr 25%"}, {"frequency_cm-1": 111, "symmetry": "A2g", "relative_intensity": null, "raman_active": false, "kinetic_energy": "Sr 77%, Gd 22%"}, {"frequency_cm-1": 113, "symmetry": "A2u (∥ c)", "relative_intensity": 0, "raman_active": false, "kinetic_energy": "Sr 78%, Gd 20%"}, {"frequency_cm-1": 117, "symmetry": "Eg", "relative_intensity": null, "raman_active": true, "kinetic_energy": "Sr 93%"}, {"frequency_cm-1": 119, "symmetry": "A1g", "relative_intensity": null, "raman_active": true, "kinetic_energy": "Sr 100%"}, {"frequency_cm-1": 124, "symmetry": "Eu (⊥ c)", "relative_intensity": 0, "raman_active": false, "kinetic_energy": "Sr 97%"}, {"frequency_cm-1": 132, "symmetry": "A2u (∥ c)", "relative_intensity": 3, "raman_active": false, "kinetic_energy": "Sr 73%"}, {"frequency_cm-1": 141, "symmetry": "A2g", "relative_intensity": null, "raman_active": false, "kinetic_energy": "Sr 72%, Gd 23%"}, {"frequency_cm-1": 142, "symmetry": "Eu (⊥ c)", "relative_intensity": 3, "raman_active": false, "kinetic_energy": "Rh 41%, Sr 27%, O 20%"}, {"frequency_cm-1": 153, "symmetry": "Eg", "relative_intensity": null, "raman_active": true, "kinetic_energy": "Sr 94%"}, {"frequency_cm-1": 157, "symmetry": "Eu (⊥ c)", "relative_intensity": 0, "raman_active": false, "kinetic_energy": "Rh 37%, Gd 32%, O 18%"}, {"frequency_cm-1": 165, "symmetry": "Eu (⊥ c)", "relative_intensity": 56, "raman_active": false, "kinetic_energy": "Sr 55%, Rh 21%"}, {"frequency_cm-1": 166, "symmetry": "A1u", "relative_intensity": null, "raman_active": false, "kinetic_energy": "Sr 96%"}, {"frequency_cm-1": 184, "symmetry": "Eu (⊥ c)", "relative_intensity": 16, "raman_active": false, "kinetic_energy": "Sr 65%"}, {"frequency_cm-1": 186, "symmetry": "A2g", "relative_intensity": null, "raman_active": false, "kinetic_energy": "O 56%, Gd 28%, Sr 17%"}, {"frequency_cm-1": 198, "symmetry": "Eg", "relative_intensity": null, "raman_active": true, "kinetic_energy": "Sr 84%"}, {"frequency_cm-1": 210, "symmetry": "A2g", "relative_intensity": null, "raman_active": false, "kinetic_energy": "O 50%, Sr 33%, Gd 17%"}, {"frequency_cm-1": 218, "symmetry": "A1u", "relative_intensity": null, "raman_active": false, "kinetic_energy": "Rh 73%, O 24%"}, {"frequency_cm-1": 218, "symmetry": "A1g", "relative_intensity": null, "raman_active": true, "kinetic_energy": "O 100%"}, {"frequency_cm-1": 221, "symmetry": "A2u (∥ c)", "relative_intensity": 58, "raman_active": false, "kinetic_energy": "Gd 35%, Rh 32%, O 28%"}, {"frequency_cm-1": 246, "symmetry": "A2u (∥ c)", "relative_intensity": 2, "raman_active": false, "kinetic_energy": "O 94%"}, {"frequency_cm-1": 254, "symmetry": "Eg", "relative_intensity": null, "raman_active": true, "kinetic_energy": "O 97%"}, {"frequency_cm-1": 289, "symmetry": "A1u", "relative_intensity": null, "raman_active": false, "kinetic_energy": "O 96%"}, {"frequency_cm-1": 301, "symmetry": "Eu (⊥ c)", "relative_intensity": 5, "raman_active": false, "kinetic_energy": "O 87%"}, {"frequency_cm-1": 307, "symmetry": "Eg", "relative_intensity": null, "raman_active": true, "kinetic_energy": "O 91%"}, {"frequency_cm-1": 335, "symmetry": "Eu (⊥ c)", "relative_intensity": 9, "raman_active": false, "kinetic_energy": "O 86%"}, {"frequency_cm-1": 359, "symmetry": "Eg", "relative_intensity": null, "raman_active": true, "kinetic_energy": "O 95%"}, {"frequency_cm-1": 370, "symmetry": "Eu (⊥ c)", "relative_intensity": 0, "raman_active": false, "kinetic_energy": "O 90%"}, {"frequency_cm-1": 379, "symmetry": "Eg", "relative_intensity": null, "raman_active": true, "kinetic_energy": "O 99%"}, {"frequency_cm-1": 381, "symmetry": "A2g", "relative_intensity": null, "raman_active": false, "kinetic_energy": "O 89%"}, {"frequency_cm-1": 388, "symmetry": "A2u (∥ c)", "relative_intensity": 91, "raman_active": false, "kinetic_energy": "O 77%, Rh 21%"}, {"frequency_cm-1": 402, "symmetry": "Eu (⊥ c)", "relative_intensity": 8, "raman_active": false, "kinetic_energy": "O 97%"}, {"frequency_cm-1": 440, "symmetry": "A2u (∥ c)", "relative_intensity": 25, "raman_active": false, "kinetic_energy": "O 81%, Rh 16%", "motion": "stretches Rh–O"}, {"frequency_cm-1": 469, "symmetry": "A1u", "relative_intensity": null, "raman_active": false, "kinetic_energy": "O 79%, Rh 21%", "motion": "stretches Rh–O"}, {"frequency_cm-1": 473, "symmetry": "Eu (⊥ c)", "relative_intensity": 100, "raman_active": false, "kinetic_energy": "O 78%, Rh 20%", "motion": "stretches Rh–O"}, {"frequency_cm-1": 477, "symmetry": "A1g", "relative_intensity": null, "raman_active": true, "kinetic_energy": "O 100%"}, {"frequency_cm-1": 506, "symmetry": "Eg", "relative_intensity": null, "raman_active": true, "kinetic_energy": "O 100%", "motion": "stretches Rh–O"}, {"frequency_cm-1": 518, "symmetry": "Eu (⊥ c)", "relative_intensity": 38, "raman_active": false, "kinetic_energy": "O 86%", "motion": "stretches Rh–O"}, {"frequency_cm-1": 525, "symmetry": "Eg", "relative_intensity": null, "raman_active": true, "kinetic_energy": "O 99%", "motion": "stretches Rh–O"}, {"frequency_cm-1": 528, "symmetry": "A1u", "relative_intensity": null, "raman_active": false, "kinetic_energy": "O 100%"}, {"frequency_cm-1": 538, "symmetry": "A2g", "relative_intensity": null, "raman_active": false, "kinetic_energy": "O 99%", "motion": "stretches Rh–O"}, {"frequency_cm-1": 570, "symmetry": "A1g", "relative_intensity": null, "raman_active": true, "kinetic_energy": "O 100%", "motion": "stretches Rh–O"}]}, "ground_state": {"method": "r²SCAN", "program": "dft", "energy_above_hull_meV_per_atom": 0, "magnetic_order": "ferromagnetic", "kind_of_order_is_decided_in_this_method": false}, "notes_on_the_results": {"notes": ["The second strongest line, at 388 cm⁻¹, is 91% as strong as the strongest, so a small error could make them change places.", "The Born charges, as means over directions and each element's atoms, are 2.63 for Sr, 3.69 for Gd, 1.40 for Rh and −2.17 for O. A line's dipole needn't follow from the mean Born charges, since their principal values run from 2.31 to 6.46 for Gd and from −2.89 to −1.48 for O.", "The remaining notes are on the crystal's structure and ground state.", "The magnetic order is undecided, since the lowest states are too close to rank with confidence.", "The gap depends on the order: in r²SCAN and on the same k-points, another state, with opposed spins and no net moment, has a gap that is 0.05 eV wider."]}, "run_times": {"this_property": ["r²SCAN finite-difference Γ-point phonons with their ground state (22 atoms, 54 k-points, spin-polarised): 8.1 min on 16 vCPUs (Intel Xeon).", "r²SCAN single point with Berry-phase polarisation, 13 runs (22 atoms, 5×5×5 k-mesh, spin-polarised): 15 s to 2.0 min each on 16 vCPUs (Intel Xeon), summing to 16 min.", "HSE06 single point (22 atoms, 3×3×3 k-mesh, spin-polarised): 50 s on 16 vCPUs (Intel Xeon).", "HSE06 DFPT permittivity and Born charges with their ground state (22 atoms, 3×3×3 k-mesh, further k-points of its own for the field's response, spin-polarised): 6.3 min on 32 vCPUs (Intel Xeon).", "Together these used 10 vCPU-hours."]}}